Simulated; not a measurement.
{"formula": "Sc3Au2Zn7", "space_group": "R-3m", "property": "optical response and colour of a metal", "method": {"name": "r²SCAN", "program": "dft", "known_error": "In our tests on 21 metals, its reflectance near 633 nm missed the measured one by 4 percentage points in the median, but by 19 to 28 in copper, TiN and AuAl₂, and in an earlier test by 38 in VN."}, "notes": ["The spectrum is that of independent particles, without local fields or spin–orbit coupling. The free electrons' damping isn't calculated, but taken as 0.1 eV. The transitions between bands are smeared by 0.1 eV, and their lifetimes, which would smooth peaks and dips, are left out.", "A reflectance is a flat surface's at normal incidence, and the colour is that of its mirror reflection in daylight. They and ε are means over polarisations. The film is free-standing and has that mean ε, and the sunlight is AM1.5G. The sphere is far smaller than the wavelength, and a value for a range is a mean over photon energy.", "The lowest plasmon is taken as the first energy at which ε₁ rises through zero with an ε₂ under 2, or under 5 if that zero is sharp. The strongest peak of energy loss can lie far higher. Over 8 eV ε₁ often grazes zero, so the plasmon can be many eV wide, and another zero could have counted. Its energy hasn't been tested against measurement."], "values": {"unscreened_plasma_energy_of_free_electrons_eV": 4.41, "least_unscreened_plasma_energy_over_polarisations_eV": 4.16, "polarisation_of_plasmon_and_onset": "none, as they are those of the mean ε", "lowest_plasmon_eV": 12.22, "interband_onset_eV": null, "reflectance_percent": {"450 nm": 43, "550 nm": 44, "633 nm": 55, "650 nm": 59}, "permittivity_at_633_nm": {"ε1": -5.2, "ε2": 9.0}, "interband_ε2": {"0.5 eV": 102, "0.75 eV": 61, "1 eV": 34, "1.25 eV": 20, "1.5 eV": 13, "2 eV": 8.8, "3 eV": 10, "5 eV": 10}, "plasmonic_quality_−ε1/ε2_at_633_nm": 0.59, "colour_CIELAB": {"L*": 74, "a*": 7, "b*": 4, "C*": 8}, "sunlight_absorbed_by_an_opaque_piece_percent": 35, "daylight_through_a_10_nm_film_percent": 41, "width_of_hyperbolic_range_eV": 0.0, "absorption_of_a_small_sphere_in_water_um2_per_um3": {"400 to 700 nm": 23, "700 to 1350 nm": 5.0}, "mean_interband_ε2_from_800_to_2500_nm": 41}, "structure": {"cell": {"a": 5.217, "c": 25.565}, "sites": [["Sc", "3a", 0, 0, 0], ["Sc", "6c", 0, 0, 0.1453], ["Au", "6c", 0, 0, 0.3354], ["Zn", "3b", 0, 0, 0.5], ["Zn", "18h", 0.1629, 0.8371, 0.2467]], "relaxed_in": "r²SCAN", "starting_structure": "a calculated one from the Alexandria database"}, "ground_state": {"method": "r²SCAN", "program": "dft", "energy_above_hull_meV_per_atom": 64, "magnetic_order": "none"}, "notes_on_the_results": {"notes": ["The free electrons' plasma energy is 4.41 eV (4.5 across c and 4.2 along c). The mean ε₁ first rises through zero at 2.38 eV, but with an ε₂ of 10 that is too damped to count as a plasmon. The lowest zero that is sharp, or has little loss, is the plasmon at 12.22 eV.", "Up to 8 eV, the mean ε₂ of the transitions between bands has a local peak of 14 at 4.4 eV. It is already over 1 at 0.3 eV, the lowest energy that is looked at, so no onset is given. A clear window, in which it stays under 1 just above the plasmon, is looked for only where the plasmon lies under 5 eV.", "At 633 nm, by axis, ε is −3.7 + 8.6i across c and −8.3 + 9.6i along c. Depending on the polarisation, it reflects 51% across c and 64% along c, a contrast of 13 points.", "The absorption of a small sphere of it in water has no strong, clear peak between 0.5 and 5 eV, but rises to 51 μm² per μm³ by 5 eV. The sphere's plasmon needs ε₁ near −3.5 and a small ε₂.", "From 2.24 eV to 2.78 eV, ε₁ is negative for one polarisation and positive for another, and that is the widest of several such stretches. But to count as hyperbolic it has to be larger in size than ε₂ in both, and no such range is 0.05 eV wide. Within that stretch it comes nearest at 2.48 eV, where ε is 1.5 + 11i across c and −1.6 + 9.8i along c."]}, "run_times": {"this_property": ["r²SCAN single point with independent-particle optics (12 atoms, 338 k-points, 169-point k-mesh for the optics, 156 bands, k·p interpolation between the k-points): 74 s on 4 vCPUs (AMD EPYC)."]}}